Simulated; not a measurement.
{"formula": "NiPd2Pt6", "space_group": "C2/m", "property": "Bader charges", "method": {"name": "r²SCAN, with Bader's analysis of the density", "program": "our DFT code", "known_error": "In our tests on over 100 crystals, our DFT code's and VASP's mean charges of an element differed by 0.01 e in the median, and by about 0.3 e at most, in perchlorates, where our DFT code's match a calculation with all the electrons."}, "notes": ["A Bader charge is not an oxidation state: in a salt it's usually smaller, and in an alloy it also counts how the atoms share the space.", "Our own script averages the atoms' charges, and gives any maximum of the density on a bond between two like atoms of a non-metal or metalloid to those atoms.", "Electrons between the atoms, as in an electride, count as an atom's unless the density has a maximum there.", "The values leave out spin–orbit coupling.", "The remaining notes are on the crystal's structure and ground state.", "r²SCAN can give a metal moments that are too large, or that the real one lacks, and can choose the wrong order."], "structure": {"cell": {"a": 8.756, "b": 3.887, "c": 8.259, "beta": 108.44}, "sites": [["Ni", "2a", 0, 0, 0], ["Pd", "4i", 0.3342, 0, 0.446], ["Pt", "4i", 0.0046, 0, 0.6766], ["Pt", "4i", 0.3271, 0, 0.1095], ["Pt", "4i", 0.3428, 0, 0.7849]], "relaxed_in": "r²SCAN", "starting_structure": "a calculated one from the Alexandria database"}, "values": {"mean_charges_e": {"Ni": 0.59, "Pd": 0.11, "Pt": -0.13}, "mean_basin_volumes_Å3": {"Ni": 9.8, "Pd": 14.0, "Pt": 15.9}}, "ground_state": {"method": "r²SCAN", "program": "our DFT code", "energy_above_hull_meV_per_atom": 13, "magnetic_order": "ferromagnetic"}, "run_times": {"this_property": ["Our DFT code, r²SCAN single point with Bader charges (9 atoms, 784 k-points, spin-polarised): 32 s on 16 vCPUs (Intel Xeon)."]}}